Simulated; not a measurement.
{"formula": "TiGeTe6", "space_group": "C2/m", "property": "vacancy", "of": {"defect": "Te vacancy", "site": ["Te", "4i", 0.3456, 0, 0.9812], "charge": 0}, "method": {"name": "r²SCAN+rVV10 supercell, relaxed in a fixed cell", "program": "dft", "known_error": "In 25 pure metals the vacancy's energy was 0.3 eV from the measured one on average and up to 1.1 eV off, and five vacancies other than O's in compounds with a gap were 0.2 to 1.1 eV too low; no alloy or metallic compound was checked, and of magnetic compounds only two oxides, whose O vacancies were 0.3 and 0.9 eV too high."}, "notes": ["It is in a supercell of 80 atoms that repeats every 12.1 Å.", "In the compound the chemical potential of Te is at most its element's, and wherever it is lower, the vacancy costs less by as much.", "Only the neutral defect was calculated, though in a crystal with a gap a charged one may cost less.", "An element's sites are numbered in the order in which the structure lists them.", "The values leave out spin–orbit coupling."], "caution": "The crystal's structure or ground state is in some doubt; see the notes after the results.", "values": {"formation_energy_with_its_atom_put_in_its_element_eV": 0.67, "the_same_with_no_atom_moved_eV": 0.89, "element_as": "trigonal Te (space group P3_121)", "change_of_net_moment_muB": 0.0}, "structure": {"cell": {"a": 14.289, "b": 3.916, "c": 17.631, "beta": 104.96}, "sites": [["Ti", "4i", 0.2357, 0, 0.2598], ["Ge", "4i", 0.2203, 0, 0.4066], ["Te", "4i", 0.0893, 0, 0.1163], ["Te", "4i", 0.1281, 0, 0.6545], ["Te", "4i", 0.1831, 0, 0.8202], ["Te", "4i", 0.3456, 0, 0.9812], ["Te", "4i", 0.3746, 0, 0.5361], ["Te", "4i", 0.4149, 0, 0.7459]], "relaxed_in": "r²SCAN+rVV10", "starting_structure": "a calculated one from the Materials Project"}, "ground_state": {"method": "r²SCAN+rVV10", "program": "dft", "energy_above_hull_meV_per_atom": 0, "magnetic_order": "none"}, "notes_on_the_results": {"notes": ["Of the sites that DFT relaxed, the cheapest is Te4.", "Relaxing moves the nearest atoms: 3 Te by between 0.20 Å inwards and 0.15 Å outwards. The only distance that shortens by 0.4 Å or more, to under 3.6 Å, is Te–Te, from 3.92 to 3.38 Å.", "The crystal's gap in r²SCAN+rVV10 is 0.38 eV, and the vacancy leaves no level deep in it, and no free electrons or holes.", "A learned potential (PET-OMat) gave DFT its first guesses, and found no other low minimum by pushing the atoms around this vacancy. Also relaxed: Te3, 0.22 eV higher (its largest move is Te's 0.63 Å); Te1 from its first guess, 0.41 eV higher (its largest move is Te's 0.27 Å); Te1 from a pushed guess, 0.74 eV higher (its largest move is Ti's 1.73 Å and its shortest new contact is Te–Ti at 2.77 Å); Te6, 1.08 eV higher. Te2 doesn't count, since on relaxing a neighbour moves into the vacancy. A further site was relaxed only with that potential, which puts Te5 higher, though it can misrank them.", "The remaining notes are on the crystal's structure and ground state.", "In r²SCAN+rVV10, a gap as narrow as this crystal's is often half the real one, or less."]}, "run_times": {"this_property": ["The learned potential PET-OMat, relaxations of a supercell with a vacancy (79 atoms, 6 defect positions): 68 s on 16 vCPUs (Intel Xeon).", "r²SCAN+rVV10 relaxation in a fixed cell, 9 runs (9 k-points): from 65 s (79 atoms, 6 steps) to 5.2 min (79 atoms, 15 steps) on 16 vCPUs, summing to 25 min.", "r²SCAN+rVV10 single point, 23 runs: from 6 s (16 atoms, 90 k-points) to 4.1 min (79 atoms, 9 k-points, spin-polarised) on 16 vCPUs, summing to 51 min.", "r²SCAN+rVV10 single point (16 atoms, 45 k-points): 16 s on 4 vCPUs (AMD EPYC).", "Together these used 20 vCPU-hours.", "Its runs, timed or not, include those on the perfect crystal, but not any shared ones behind its element's energy."]}}